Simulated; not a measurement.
{"formula": "PbVO3Cl", "space_group": "Pnma", "property": "the gap and the moments in a hybrid functional", "method": {"name": "a hybrid functional, starting from the crystal as relaxed in r²SCAN+rVV10", "program": "dft", "settings": {"hybrid": "B3LYP"}, "run_in": "B3LYP", "as_run": ["The DFT code calculated the crystal as relaxed in r²SCAN+rVV10, with no atom moved, in B3LYP, which has 20% exact exchange at every range, with parameters fitted to molecules."], "in_general": "Bands and any moments are made self-consistent in the hybrid from the ground state's magnetic order, with atoms held and without spin–orbit coupling. The less a crystal screens, the more exact exchange it needs. In our tests against 125 nonmagnetic solids' measured gaps, HSE06 was mostly nearer where PBE0 gave under 5 eV, which averaged 0.5 too wide. PBE0 was nearer above. Beyond 6.5 eV both fell short. The DFT code gives the levels and the moments, and our own scripts find the band edges among them.", "caveats": ["Spin–orbit coupling, which is left out, may narrow this gap. In our tests on 186 insulators with lead, pooled over methods from PBE and r²SCAN to hybrids and G₀W₀, it took 0.3 eV off the gap in the median, and up to 1.4."]}, "notes": ["The DFT code calculated the crystal as relaxed in r²SCAN+rVV10, with no atom moved, in B3LYP, which has 20% exact exchange at every range, with parameters fitted to molecules."], "values": {"band_gap_by_B3LYP_in_eV": 3.5}, "structure": {"cell": {"a": 10.026, "b": 5.247, "c": 7.093}, "sites": [["Pb", "4c", 0.1743, 0.25, 0.1051], ["V", "4c", 0.0287, 0.25, 0.5684], ["O", "4c", 0.1404, 0.25, 0.7313], ["O", "8d", 0.0894, 0.0061, 0.3875], ["Cl", "4c", 0.3951, 0.25, 0.4461]], "relaxed_in": "r²SCAN+rVV10", "starting_structure": "a measured one from the Crystallography Open Database"}, "notes_on_the_results": {"notes": ["Band gap (B3LYP): 3.50 eV, indirect, from Γ to the zone-boundary point k = (0.5, 0, 0.5). The least direct gap is 3.62 eV, at Γ. Spin–orbit coupling, which is left out, may narrow this gap. In our tests on 186 insulators with lead, pooled over methods from PBE and r²SCAN to hybrids and G₀W₀, it took 0.3 eV off the gap in the median, and up to 1.4. r²SCAN+rVV10's own gap is 2.29 eV, and its least direct gap is 2.39 eV. Here k is in the reciprocal axes of the conventional cell."]}, "run_times": {"this_calculation": ["B3LYP single point with band energies (24 atoms, 32 k-points, bands at 1 k-point): 38 s on 16 vCPUs (AMD EPYC)."]}}